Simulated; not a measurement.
{"formula": "Pd5ZnAl2", "space_group": "I4/mmm", "property": "optical response and colour of a metal", "method": {"name": "r²SCAN", "program": "dft", "known_error": "In our tests on 21 metals, its reflectance near 633 nm missed the measured one by 4 percentage points in the median, but by 19 to 28 in copper, TiN and AuAl₂, and in an earlier test by 38 in VN."}, "notes": ["The spectrum is that of independent particles, without local fields or spin–orbit coupling. The free electrons' damping isn't calculated, but taken as 0.1 eV. The transitions between bands are smeared by 0.1 eV, and their lifetimes, which would smooth peaks and dips, are left out.", "A reflectance is a flat surface's at normal incidence, and the colour is that of its mirror reflection in daylight. They and ε are means over polarisations. The film is free-standing and has that mean ε, and the sunlight is AM1.5G. The sphere is far smaller than the wavelength, and a value for a range is a mean over photon energy.", "The lowest plasmon is taken as the first energy at which ε₁ rises through zero with an ε₂ under 2, or under 5 if that zero is sharp."], "caution": "The crystal's structure or ground state is in some doubt; see the notes after the results.", "values": {"unscreened_plasma_energy_of_free_electrons_eV": 6.28, "least_unscreened_plasma_energy_over_polarisations_eV": 5.71, "polarisation_of_plasmon_and_onset": "along c", "lowest_plasmon_eV": null, "interband_onset_eV": null, "reflectance_percent": {"450 nm": 52, "550 nm": 60, "633 nm": 64, "650 nm": 64}, "permittivity_at_633_nm": {"ε1": -9.2, "ε2": 16}, "interband_ε2": {"0.5 eV": 29, "0.75 eV": 19, "1 eV": 26, "1.25 eV": 27, "1.5 eV": 18, "2 eV": 14, "3 eV": 8.1, "5 eV": 5.9}, "plasmonic_quality_−ε1/ε2_at_633_nm": 0.59, "colour_CIELAB": {"L*": 82, "a*": 1, "b*": 7, "C*": 7}, "sunlight_absorbed_by_an_opaque_piece_percent": 34, "daylight_through_a_10_nm_film_percent": 32, "width_of_hyperbolic_range_eV": 0.0, "absorption_of_a_small_sphere_in_water_um2_per_um3": {"400 to 700 nm": 24, "700 to 1350 nm": 5.1}, "mean_interband_ε2_from_800_to_2500_nm": 23}, "structure": {"cell": {"a": 4.078, "c": 13.791}, "sites": [["Pd", "2a", 0, 0, 0], ["Pd", "8g", 0, 0.5, 0.1363], ["Zn", "2b", 0, 0, 0.5], ["Al", "4e", 0, 0, 0.2485]], "relaxed_in": "r²SCAN", "starting_structure": "a calculated one from the Open Quantum Materials Database"}, "ground_state": {"method": "r²SCAN", "program": "dft", "energy_above_hull_meV_per_atom": 60, "magnetic_order": "none"}, "notes_on_the_results": {"notes": ["The free electrons' plasma energy is 6.28 eV (5.7 across c and 7.3 along c). The plasmon is given for light polarised along c, where the crystal conducts best. That polarisation's ε₁ first rises through zero at 4.10 eV, but with an ε₂ of 5.5 that is too damped to count as a plasmon. That polarisation has no plasmon up to 24 eV.", "Up to 8 eV, the mean ε₂ of the transitions between bands has a local peak of 27 at 1.1 eV. For light polarised along c, the ε₂ of the transitions between bands is already over 1 at 0.3 eV, the lowest energy that is looked at, so no onset is given.", "At 633 nm, depending on the polarisation, it reflects 65% across c and 61% along c, a contrast of 4 points.", "The absorption of a small sphere of it in water has no strong, clear peak between 0.5 and 5 eV, but rises to 66 μm² per μm³ by 5 eV. The sphere's plasmon needs ε₁ near −3.5 and a small ε₂.", "From 6.01 eV to 7.56 eV, ε₁ is negative for one polarisation and positive for another, and that is the widest of several such stretches. But to count as hyperbolic it has to be larger in size than ε₂ in both, and no such range is 0.05 eV wide. Within that stretch it comes nearest at 6.24 eV, where ε is 1.4 + 4.8i across c and −0.69 + 5.3i along c.", "The remaining notes are on the crystal's structure and ground state.", "Another structure of this formula, one from Alexandria in space group Pbam, lies 39 meV per atom below the crystal."]}, "run_times": {"this_property": ["r²SCAN single point with independent-particle optics (8 atoms, 512 k-points, 117 bands, k·p interpolation between the k-points): 76 s on 4 vCPUs (Intel Xeon)."]}}